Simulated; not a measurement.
{"compound": "Pt(acac)2", "formula": "C10H14O4Pt", "g_per_mol": 393.3, "ligands_with_charges_guessed_from_their_bond_lengths": {"acac": "CC(=O)C=C(C)[O-], bound by 2 O"}, "crystal": "The start is a measured structure (at 200 K, Kwang Ha, 2011, Zeitschrift f\\\"ur Kristallographie - New Crystal Structures 226 329; COD 8103158). As it's used here, it's in P-1 and is made of molecules, with 1 C10H14O4Pt in a primitive cell.", "method": "Plane-wave PAW DFT in VASP 6.6.1, at 520 eV, without spin–orbit coupling. rev-vdW-DF2 relaxed the crystal, with its cell and in its starting symmetry unless a mode at Γ proved clearly unstable, and the free molecule. r²SCAN-D4, r²SCAN+rVV10 and, in all but the dearest crystals, PBE0-D4 are single points on those structures. The compound is taken to stay this crystal and to evaporate whole: melting, other crystal forms, the loss of a ligand and decomposition weren't calculated, so a value doesn't show that it can be sublimed. Each molecule is in a cube that keeps it over 9 Å from its images, with a dipole correction. The crystal's k-mesh is 3×3×2 for its energies, in a primitive cell of 5.8×6.9×8.0 Å. PBE0's exact exchange is cut off at 7 Å in both phases. No larger or smaller molecule was tried in the vapour. Every method shares rev-vdW-DF2's harmonic vibrations. The crystal has no thermal expansion or disorder, which overstates the entropy of sublimation and the pressure. The gas is ideal, with one conformer and any mirror image. Above its melting point the real pressure is the liquid's, which is lower. The vibrations come from finite differences, of 0.007 Å in the gas and 0.015 Å in the crystal, in a cell of 116 atoms at one k-point, with Phonopy and no dipole–dipole correction. Imaginary modes count as real, and none as under 8 cm⁻¹. By our own approximation, each group that can turn has a weak further spring, so that its entropy tends to a free rotor's and doesn't grow without limit.", "known_errors": ["In a check against measurements, rev-vdW-DF2 met our marks for enthalpies and temperatures, but missed our mark for changes between like compounds. They're mostly halides, carbonyls, cyclopentadienyls and β-diketonates, with no amide or alkoxide. Some vibrations, single points and gases' shapes were redone after its first scores.", "On 69 measured crystals the enthalpy's mean error was 13% in rev-vdW-DF2, 13% in r²SCAN-D4, 19% in r²SCAN+rVV10 and 11% in PBE0-D4, with biases of +8%, +3%, +17% and +3%. Part of that is the measurements', as two of one compound differ by 13% on average, in the 39 that have several. In rev-vdW-DF2 the change between 92 like pairs was off by 14 kJ/mol (81% of its mean size), with the right sign in 40 of the 53 changes of 10 kJ/mol or more.", "On 29, the kelvins at which a measured pressure is reached were off by 8%, 12%, 8% and 12%, in that order of methods, and the pressures by a mean 1.0, 1.6, 1.0 and 1.7 powers of ten. For the 16 metal-organics, hypothetical packings included, log10 of the calculated pressure over the measured one averaged +1.2, +1.9, +0.1 and +2.4, and 9 M(acac)3's entropies of sublimation were 12 to 20% too high, which r²SCAN+rVV10's high enthalpies offset.", "Hypothetical packings were off by 24% in 25 enthalpies and 15% in 6 temperatures, in rev-vdW-DF2. The worst temperature, ZrBr4's, was off by -44%.", "A second DFT program, our DFT code, repeated 44 early crystals' static energies on the same structures. It differed by a mean 1.5% in r²SCAN+rVV10, but was always lower in rev-vdW-DF2: by 4 to 7% for compounds with carbon, and by up to 18% for halides.", "In small crystals, 680 eV (six tested) or finer grids (five) moved the static energies by 0.6% at most. Another 3 Å on the least vacuum and the mesh's least repeat (eleven) moved them by up to 0.3%, or 2% in SbI3. A larger cell for the vibrations moved six crystals' entropies by up to 1.6%, and their lowest optical modes by up to 7%, but in 39 whose first cell had forces of over 0.04 eV/Å it moved the entropy by up to 6%, and in 17 of those a low mode by 10 to 58%. ", "For a random 30 early molecules of over 35 atoms, a longer search of the gas's shapes, from another seed, gained at most 0.6 kJ/mol (0.3% of the static energy). "], "spin": {"net_unpaired_electrons": "0", "about": "No other spin of the crystal's own molecule was calculated."}, "sublimation": [{"change": "Pt(acac)2, crystal → Pt(acac)2, gas", "static_energy_kJ_per_mol": {"rev-vdW-DF2": 128.9, "r²SCAN-D4": 124.3, "r²SCAN+rVV10": 138.4, "PBE0-D4": 121.9, "range": "16.5 kJ/mol, 13% of their mean size"}, "enthalpy_at_298_K_kJ_per_mol": {"rev-vdW-DF2": 124.2, "r²SCAN-D4": 119.6, "r²SCAN+rVV10": 133.7, "PBE0-D4": 117.1, "range": "16.6 kJ/mol, 13% of their mean size"}, "entropy_at_298_K_and_1_bar_J_per_mol_K": 222, "zero_point_change_kJ_per_mol": -3.4}], "vapour_pressure_over_the_crystal": {"°C": [25, 125, 175, 225], "log10_Pa": {"r²SCAN-D4": [-4.3, 0.9, 2.6, 3.9], "r²SCAN+rVV10": [-6.8, -1.0, 0.9, 2.5], "PBE0-D4": [-3.9, 1.2, 2.9, 4.2]}, "K_at_which_it_is_133_Pa_(1_Torr)": {"rev-vdW-DF2": 450, "r²SCAN-D4": 433, "r²SCAN+rVV10": 486, "PBE0-D4": 424, "range": "62 K, 14% of their mean size"}}, "parts_of_the_first_static_energy_kJ_per_mol": {"parting_the_rigid_molecules_in_rev-vdW-DF2": 135.5, "their_relaxing_in_the_gas_in_rev-vdW-DF2": -6.6, "the_D4_term_of_r²SCAN-D4": 68.6, "the_D4_term_of_PBE0-D4": 125.2}, "in_rev-vdW-DF2": {"mean_bonds_Å": {"measured": {"Pt–O": 1.981}, "relaxed_crystal": {"Pt–O": 1.997}, "gas": {"Pt–O": 1.991}}, "crystal": {"density_g_per_cm3": 2.41, "short_contacts_between_molecules_Å": {"C···C": 3.28, "O···H": 2.55, "C···H": 2.86, "Pt···C": 3.68}, "lowest_optical_modes_at_Γ_cm-1": "57 74 85 89 100 107 120 148 155 159 165 191", "space_group": "P-1", "hall_symbol": "-P 1", "cell_Å_and_degrees": [5.819, 6.851, 7.971, 80.735, 70.147, 65.1], "fractional_sites": "Pt 0.0000 0.0000 0.0000; O 0.0669 0.0529 0.2151; O 0.1737 0.1814 0.8305; C 0.2836 0.2888 0.0560; C 0.1868 0.1781 0.2078; C 0.2782 0.2856 0.8821; C 0.2239 0.1988 0.3808; C 0.4100 0.4075 0.7361; H 0.3779 0.3882 0.0750; H 0.1068 0.1311 0.4938; H 0.1682 0.3691 0.4047; H 0.4361 0.1124 0.3722; H 0.3536 0.4180 0.6158; H 0.6280 0.3216 0.7043; H 0.3546 0.5707 0.7788"}, "gas": {"Pt(acac)2": {"search": "The learned potential OrbMol-v2 relaxed 16 shaken starts, with any groups turned, and no other isomer tried. DFT relaxed the shape that it has in the crystal's start, and the potential's lowest. They ended within 0.3 kJ/mol.", "ligand_atoms_at_bonding_distance": "Pt has 4 O", "dipole_D": 0.0, "symmetry_within_0.3_Å": {"symmetry_number": 4}, "lowest_modes_cm-1": "42 44 56 56 57 67 92 140 143 169 171 196", "structure_Å": "Pt 0.000 0.000 0.000; O -1.584 1.085 0.524; O 1.329 1.072 1.024; O 1.584 -1.085 -0.524; O -1.329 -1.072 -1.024; C -0.309 2.613 1.874; C 0.309 -2.613 -1.874; C -1.488 2.113 1.300; C 0.989 2.102 1.724; C 1.488 -2.113 -1.300; C -0.989 -2.102 -1.724; C -2.806 2.790 1.569; C 2.148 2.767 2.418; C 2.806 -2.790 -1.569; C -2.148 -2.767 -2.418; H -0.414 3.494 2.507; H 0.414 -3.494 -2.507; H -3.255 3.111 0.616; H -2.696 3.658 2.229; H -3.501 2.070 2.027; H 2.644 2.042 3.080; H 1.832 3.637 3.005; H 2.891 3.083 1.670; H 3.255 -3.111 -0.616; H 2.696 -3.658 -2.229; H 3.501 -2.070 -2.027; H -2.644 -2.042 -3.080; H -1.832 -3.637 -3.005; H -2.891 -3.083 -1.670"}}}, "run_times": ["r²SCAN single point on a molecule, to choose its spin, in VASP (29 atoms): 46 s on 16 vCPUs (AMD EPYC).", "rev-vdW-DF2 relaxation of a crystal and its cell in VASP (29 atoms): 223 s on 16 vCPUs (AMD EPYC).", "rev-vdW-DF2 force constants of a crystal by finite differences in VASP (116 atoms): 2,864 s on 16 vCPUs (AMD EPYC).", "phonons and free energies from the force constants, in Phonopy (29 atoms): 4 s on 4 vCPUs (AMD EPYC).", "single points on a crystal, up to r²SCAN+rVV10, in VASP (29 atoms): 114 s on 16 vCPUs (AMD EPYC).", "single points on a crystal, up to PBE0, in VASP (29 atoms): 858 s on 16 vCPUs (AMD EPYC).", "rev-vdW-DF2 single point on a molecule in its crystal's shape, in VASP (29 atoms): 99 s on 16 vCPUs (AMD EPYC).", "a search of a molecule's shapes, with the learned potential OrbMol-v2 (29 atoms): 42 s on 8 vCPUs (AMD EPYC).", "rev-vdW-DF2 relaxation of a molecule in VASP, 2 runs (29 atoms): 322 to 686 s each on 16 vCPUs (Intel Xeon).", "rev-vdW-DF2 force constants of a molecule by finite differences in VASP (29 atoms): 2,392 s on 16 vCPUs (AMD EPYC).", "single points on a molecule, up to r²SCAN+rVV10, in VASP (29 atoms): 213 s on 16 vCPUs (AMD EPYC).", "single points on a molecule, up to PBE0, in VASP (29 atoms): 185 s on 16 vCPUs (Intel Xeon)."]}